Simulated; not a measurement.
{"formula": "La2FePdO6", "space_group": "C2/m", "property": "orbital make-up of the electronic states", "method": {"name": "r²SCAN+U (U = 2.5 eV on Fe), with Löwdin's projections of the states", "program": "our DFT code", "known_error": "In our tests on eleven compounds of Cr to Ni, VASP's U, which acts on other orbitals than our DFT code's, gave the d states 1 to 9 points more of the valence edge, in one made the lowest empty state another band's, and moved the d states' centre up by up to 0.4 eV and the anion's p down by up to 0.6 in the five where those were compared, while another choice of orbitals often changes a share by 10 to 60% of itself."}, "notes": ["Our DFT code projects the states on free atoms' orbitals, made orthogonal by Löwdin's method, and our own script averages over energy, so counts and shares are approximate.", "A shell's centre is the mean energy of the middle 80% of its filled states, over all its element's atoms, and its marks are the means around their 10% and 90% points. Its count includes its share of the bonds, so a formally empty shell has one too.", "What a shell has below the lowest energy that is counted, as in the 2s bands of N, O and F, is left out, so its count can be short.", "Energies are from the valence-band top, and states are counted down to −12 eV. A shell may have gaps between its marks, so its centre is a mean and needn't be a level. Weight in a distant band can pull a mark far out, and the centre too.", "The U lowers the filled states of the shell that it acts on and raises the empty ones, so these figures depend on its size.", "The shares of the highest filled and the lowest empty state are means over any states that are degenerate with them. Those within 0.3 eV can differ, since a flatter band nearby can outweigh that state.", "The rest of the states lies in shells that aren't named, such as most elements' outer s, or in no orbital, as between the atoms. Most metals' empty p shells aren't projected on, so their neighbours' counts and shares take in part of that weight.", "The d shell of La is wide enough to take in part of the neighbours' states, so its weight in the filled states can be too high.", "The f shell of La is empty in the free atom, so its count is mixed in from other states, and its weight in the filled states depends much on the projection.", "The remaining notes are on the crystal's structure and ground state.", "r²SCAN+U can choose the wrong magnetic order, or give one to a crystal that really has none."], "caution": "The crystal's structure or ground state is in some doubt; see the notes after the results.", "structure": {"cell": {"a": 9.901, "b": 5.506, "c": 5.599, "beta": 123.96}, "sites": [["La", "4i", 0.248, 0, 0.7357], ["Fe", "2a", 0, 0, 0], ["Pd", "2d", 0, 0.5, 0.5], ["O", "4i", 0.2325, 0, 0.1404], ["O", "8j", 0.0565, 0.249, 0.3048]], "relaxed_in": "r²SCAN+U (U = 2.5 eV on Fe)", "starting_structure": "a calculated one from the Alexandria database"}, "values": {"filled_shells": {"La 5d": {"electrons_per_atom": 1.1, "centre_eV": -3.96, "lower_mark_eV": -6.0, "upper_mark_eV": -1.9}, "La 4f": {"electrons_per_atom": 0.2, "centre_eV": -3.1, "lower_mark_eV": -5.3, "upper_mark_eV": -1.6}, "Fe 3d": {"electrons_per_atom": 5.7, "centre_eV": -6.46, "lower_mark_eV": -7.7, "upper_mark_eV": -2.5}, "Pd 4d": {"electrons_per_atom": 8.2, "centre_eV": -3.61, "lower_mark_eV": -6.2, "upper_mark_eV": -1.1}, "O 2p": {"electrons_per_atom": 4.9, "centre_eV": -3.59, "lower_mark_eV": -6.1, "upper_mark_eV": -1.6}}, "shares_within_0.3_eV_of_the_valence_band_top_percent": {"O 2p": 46, "Pd 4d": 41, "Fe 3d": 4, "La 5d": 2, "La 4f": 1, "the rest": 6}, "shares_within_0.3_eV_of_the_conduction_band_bottom_percent": {"Pd 4d": 37, "Fe 3d": 27, "O 2p": 25, "La 5d": 1, "the rest": 9}, "shares_of_the_highest_filled_state_percent": {"O 2p": 51, "Pd 4d": 42, "La 4f": 2, "La 5d": 1, "the rest": 5}, "shares_of_the_lowest_empty_state_percent": {"Pd 4d": 36, "Fe 3d": 36, "O 2p": 18, "La 5d": 1, "the rest": 9}, "other_spins_edge_below_the_valence_band_top_eV": 0.87, "other_spins_edge_above_the_conduction_band_bottom_eV": 0.48, "top_and_bottom_have_opposite_spins": false}, "ground_state": {"method": "r²SCAN+U", "program": "our DFT code", "energy_above_hull_meV_per_atom": 51, "magnetic_order": "ferrimagnetic"}, "notes_on_the_results": {"notes": ["The remaining notes are on the crystal's structure and ground state.", "The crystal's relaxation began in space group R-3 with 10 atoms in the primitive cell, and didn't keep that symmetry.", "The electrons with a U may settle in several states, and this is the lowest that a search found in this cell.", "The crystal has moments on Pd, which has no U, and in our tests on such compounds the gap in r²SCAN+U was typically a third of HSE06's."]}, "run_times": {"this_property": ["Our DFT code, r²SCAN+U single point with density of states (20 atoms, 100 k-points, 700-point k-mesh for the density of states, spin-polarised): 5.2 min on 16 vCPUs (AMD EPYC)."]}}